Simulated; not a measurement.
{"formula": "KNaZnO2", "space_group": "C2/c", "property": "effective masses", "method": {"name": "r²SCAN without spin–orbit coupling or phonons, as the bare bands' conductivity masses, averaged over each edge's carriers at 300 K", "program": "The DFT code and BoltzTraP2 26.3.1", "known_error": "We have no test on bands as narrow as its holes', whose masses depend strongly on the functional, and whose real carriers often hop as small polarons, while in our tests the electrons' masses of 12 semiconductors were 8% off HSE06's."}, "notes": ["A carrier's mass is the harmonic mean over directions.", "The distance to the next band is the least at one k-point, among the states within 0.1 eV of the edge.", "The remaining notes are on the crystal's structure and ground state.", "A measured crystal that otherwise matches it is reported with a distortion to a lower symmetry, which the calculated one lacks.", "The gap of an oxide of Zn, Cd, In or tetravalent Sn in r²SCAN is often half the real one."], "structure": {"cell": {"a": 6.986, "b": 9.611, "c": 5.514, "beta": 126.23}, "sites": [["K", "4e", 0, 0.1254, 0.25], ["Na", "4e", 0, 0.7711, 0.25], ["Zn", "4e", 0, 0.4901, 0.25], ["O", "8f", 0.181, 0.3925, 0.1326]], "relaxed_in": "r²SCAN", "starting_structure": "a measured one from the Crystallography Open Database"}, "values": {"electron_mass_mₑ": 0.38, "electron_masses_by_direction_mₑ": {"at 2° from [10−1]": 0.35, "along b": 0.38, "at 15° from [101]": 0.41}, "electron_density_of_states_mass_mₑ": 0.37, "effective_density_of_conduction_states_at_300_K_per_cm3": 5.7e+18, "conduction_bottom_at": "Γ", "distance_to_the_next_conduction_band_eV": 2.73, "hole_mass_mₑ": 3.9, "hole_masses_by_direction_mₑ": {"at 19° from c": 2.8, "along b": 3.9, "at 19° from the normal to the bc plane": 6.1}, "hole_density_of_states_mass_mₑ": 6.6, "effective_density_of_valence_states_at_300_K_per_cm3": 4.2e+20, "valence_top_at": "Γ", "distance_to_the_next_valence_band_eV": 0.0}, "ground_state": {"method": "r²SCAN", "program": "dft", "energy_above_hull_meV_per_atom": 0, "magnetic_order": "none"}, "notes_on_the_results": {"notes": ["Two bands meet at the valence top.", "The remaining notes are on the crystal's structure and ground state.", "The crystal's relaxation began in space group P2_1/c with 20 atoms in the primitive cell, and ended within 0.03 Å of the higher symmetry of space group C2/c."]}, "run_times": {"this_property": ["r²SCAN single point with band energies (10 atoms, 60 k-points, bands at 109 k-points): 12 s on 4 vCPUs (AMD EPYC).", "r²SCAN single point with band energies, 4 runs (10 atoms, 60 k-points): from 8 s (bands at 320 k-points) to 14 s (bands at 284 k-points) on 16 vCPUs (AMD EPYC), summing to 46 s.", "BoltzTraP2, band interpolation and Boltzmann transport (10 atoms, 5 bands, 582 irreducible k-points): 8 s on 4 vCPUs (Intel Xeon).", "Together these used 14 vCPU-minutes."]}}